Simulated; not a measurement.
{"formula": "Ca2FeIr2", "space_group": "Immm", "property": "orbital make-up of the electronic states", "method": {"name": "r²SCAN, with Löwdin's projections of the states", "program": "our DFT code", "known_error": "In our tests on 61 crystals, our DFT code and VASP agreed within 0.05 eV on a centre and 1 point on a share nine times in ten, but another choice of orbitals often changes a share by 10 to 60% of itself, and typically moves a centre by 0.1 eV, or by 0.3 for an early metal's d and 0.7 for a metal's p."}, "notes": ["Our DFT code projects the states on free atoms' orbitals, made orthogonal by Löwdin's method, and our own script averages over energy, so counts and shares are approximate.", "A shell's centre is the mean energy of the middle 80% of its filled states, over all its element's atoms, and its marks are the means around their 10% and 90% points. Its count includes its share of the bonds, so a formally empty shell has one too.", "Energies are from the Fermi level, and states are counted down to −12 eV. A shell may have gaps between its marks, so its centre is a mean and needn't be a level. Weight in a distant band can pull a mark far out, and the centre too.", "Densities of states are of both spins, and are converged to about 5%, except beside narrow peaks and in dips. Those at the Fermi level are averaged over about 0.1 eV, so beside a steep edge they take in its tail.", "The rest of the states lies in shells that aren't named, such as most elements' outer s, or in no orbital, as between the atoms. Most metals' empty p shells aren't projected on, so their neighbours' counts and shares take in part of that weight.", "The empty d shell of Ca is projected on for the shares, and not for the counts.", "The d shell of Ca is wide enough to take in part of the neighbours' states, so its weight at the Fermi level can be too high.", "These states are calculated without spin–orbit coupling, which would split Ir 5d.", "The remaining notes are on the crystal's structure and ground state.", "r²SCAN puts the magnetic metals Cr, Fe and Co too low in energy beside many of their compounds, so one that has been made can seem unstable, most of all where that element is among its competing phases.", "r²SCAN can give a metal moments that are too large, or that the real one lacks, and can choose the wrong order."], "structure": {"cell": {"a": 4.151, "b": 5.33, "c": 9.101}, "sites": [["Ca", "4i", 0, 0, 0.2978], ["Fe", "2b", 0, 0.5, 0.5], ["Ir", "4g", 0, 0.2629, 0]], "relaxed_in": "r²SCAN", "starting_structure": "a calculated one from the Alexandria database"}, "values": {"filled_shells": {"Fe 3d": {"electrons_per_atom": 6.6, "centre_eV": -2.95, "lower_mark_eV": -4.5, "upper_mark_eV": -0.7}, "Ir 5d": {"electrons_per_atom": 8.4, "centre_eV": -2.63, "lower_mark_eV": -4.3, "upper_mark_eV": -1.0}}, "states_at_the_fermi_level_per_eV_per_atom": 0.83, "mean_states_per_eV_per_atom_in_ranges_from_the_fermi_level": {"−1.5 to 0 eV": 0.68, "−0.3 to 0 eV": 0.73, "0 to 0.3 eV": 0.56, "0 to 1.5 eV": 0.65}, "shares_at_the_fermi_level_percent": {"Ir 5d": 56, "Fe 3d": 16, "Ca 3d": 11, "the rest": 17}, "states_at_the_fermi_level_per_eV_per_atom_of_its_element": {"Ca 3d": 0.23, "Fe 3d": 0.65, "Ir 5d": 1.16}}, "ground_state": {"method": "r²SCAN", "program": "our DFT code", "energy_above_hull_meV_per_atom": 11, "magnetic_order": "antiferromagnetic"}, "notes_on_the_results": {"notes": ["Within 1.5 eV of the Fermi level the density of states, per eV and atom and averaged over about 0.1 eV, is highest (0.88) at +0.90 eV. Within 1.5 eV of the Fermi level it is lowest (0.43) at +0.30 eV."]}, "run_times": {"this_property": ["Our DFT code, r²SCAN single point with density of states, 2 runs (10 atoms, 294 k-points, 1,690-point k-mesh for the density of states, spin-polarised): 1.7 to 2.0 min each on 16 vCPUs (AMD EPYC).", "Of these, the runs added for the analysis of the shells (methods run: r²SCAN) used 28 vCPU-minutes.", "Of these, the runs added for the analysis of the Fermi level (methods run: r²SCAN) used 32 vCPU-minutes.", "A calculation may also rest on runs that weren't added for it."]}}